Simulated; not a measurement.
{"series": "the vacancy at site 66 in a stack of Si₀.₇₅Ge₀.₂₅ on Si(001), and in stacks of the same bonding, by the lattice in the plane", "what_changes": "the lattice in the plane", "about": "These values are gathered from the members' own records, and the series may have further members that aren't given here. A pair of members is compared in the methods that have both. The methods disagree on it if two put it in opposite orders, each by more than any stated margin, and it's otherwise too close to tell if one is within that margin. Signs are counted likewise. A percentage is null where the mean size is within the margin. Agreement between methods doesn't show that they're right.", "quantities": [{"quantity": "the level +2/+1, in eV over the valence edge that each member names", "methods_and_checks": ["Plane-wave PAW DFT, with waves that fade out about a cutoff of 510 eV and end at 561, the one k-point (¼, ¼, ¼) and 0.01 eV of Gaussian smearing. The meta-GGA r²SCAN and the screened hybrid HSE06 each relaxed all the atoms, at a fixed lattice. Each cell is a periodic stack of 200 to 350 atoms or so, and a charge's images are corrected for in a model of layered dielectrics. Each charge has the lowest form that a search found near that site with the charge kept at the defect. Where a level lies outside the stack's gap, one of its charges is only metastable, and may lie several eV over a form that gives its carrier to the bands. A layer's band edges are calculated apart, in the same functional on a k-mesh, and lined up by the potential at its inner atoms. They are the bulk material's, and lack a thin layer's confinement, though a monolayer's are those of the lone sheet. A crystal's have r²SCAN's shift from spin–orbit coupling, which nothing else has, and a glass's lie in the tails of its bands. Against 10 measured levels of dangling bonds at Si and SiC under SiO₂, HSE06 was 0.58 eV off on average (28% of the gap). That failed our check, as it did no better between like cases than predicting no change. On Si its +1/0 levels were on average 0.31 eV too low (28%), and its 0/−1 levels 0.13 eV too high (12%). On SiC those of a C adatom over a second-layer C, which may not be the measured centre, were 2.01 eV too high (62%). Against 46 measured levels of main-group defects in bulk crystals, placed in the middle of such stacks' channels, HSE06 gave a value for 43, and was 0.13 eV off on average (7% of the gap). That missed our marks, but beat predicting no change between like cases. Against 24 measured levels of transition metals placed likewise, HSE06 was 0.18 eV off on average (13% of the gap). That passed our check. Against 7 measured valence offsets of heterojunctions, HSE06 was 0.12 eV off on average (23% of their size). That missed our marks, but beat predicting no change between like cases. HSE06's isotropic hyperfine couplings were a median of 22% from 9 measured ones. That missed our marks, but beat predicting no change between like cases."], "members": [{"member": "silicon's: a vacancy of Si, 7.6 Å into the Si₀.₇₅Ge₀.₂₅ from interface 1, the (001) interface of Si₀.₇₅Ge₀.₂₅ under Si (at Si66, which was bonded to three Si and one Ge), from the valence edge of Si₀.₇₅Ge₀.₂₅", "HSE06": -0.19, "HISS": -0.13, "TASK": -0.28, "r²SCAN": -0.25}, {"member": "the alloy's: a vacancy of Si, 7.6 Å into the Si₀.₇₅Ge₀.₂₅ from interface 1, the (001) interface of Si₀.₇₅Ge₀.₂₅ under Si (at Si66, which was bonded to three Si and one Ge), from the valence edge of Si₀.₇₅Ge₀.₂₅", "HSE06": -0.12, "HISS": -0.04, "TASK": -0.24, "r²SCAN": -0.2}], "agreement": {"margin": 0.05, "HISS against HSE06": {"on_each_member's_sign": {"agree": 1, "disagree": 0, "too_close_to_tell": 1}, "on_each_pair's_order": {"agree": 1, "disagree": 0}, "mean_difference": 0.07, "mean_absolute_difference_as_percent_of_the_mean_size": 45.2, "mean_absolute_difference_in_changes_between_members_as_percent_of_their_mean_size": 28.6}, "TASK against HSE06": {"on_each_member's_sign": {"agree": 2, "disagree": 0}, "on_each_pair's_order": {"agree": 0, "disagree": 0, "too_close_to_tell": 1}, "mean_difference": -0.105, "mean_absolute_difference_as_percent_of_the_mean_size": 67.7, "mean_absolute_difference_in_changes_between_members_as_percent_of_their_mean_size": 42.9}, "r²SCAN against HSE06": {"on_each_member's_sign": {"agree": 2, "disagree": 0}, "on_each_pair's_order": {"agree": 0, "disagree": 0, "too_close_to_tell": 1}, "mean_difference": -0.07, "mean_absolute_difference_as_percent_of_the_mean_size": 45.2, "mean_absolute_difference_in_changes_between_members_as_percent_of_their_mean_size": 28.6}}}, {"quantity": "the level +1/0, in eV over the valence edge that each member names", "methods_and_checks": ["Plane-wave PAW DFT, with waves that fade out about a cutoff of 510 eV and end at 561, the one k-point (¼, ¼, ¼) and 0.01 eV of Gaussian smearing. The meta-GGA r²SCAN and the screened hybrid HSE06 each relaxed all the atoms, at a fixed lattice. Each cell is a periodic stack of 200 to 350 atoms or so, and a charge's images are corrected for in a model of layered dielectrics. Each charge has the lowest form that a search found near that site with the charge kept at the defect. Where a level lies outside the stack's gap, one of its charges is only metastable, and may lie several eV over a form that gives its carrier to the bands. A layer's band edges are calculated apart, in the same functional on a k-mesh, and lined up by the potential at its inner atoms. They are the bulk material's, and lack a thin layer's confinement, though a monolayer's are those of the lone sheet. A crystal's have r²SCAN's shift from spin–orbit coupling, which nothing else has, and a glass's lie in the tails of its bands. Against 10 measured levels of dangling bonds at Si and SiC under SiO₂, HSE06 was 0.58 eV off on average (28% of the gap). That failed our check, as it did no better between like cases than predicting no change. On Si its +1/0 levels were on average 0.31 eV too low (28%), and its 0/−1 levels 0.13 eV too high (12%). On SiC those of a C adatom over a second-layer C, which may not be the measured centre, were 2.01 eV too high (62%). Against 46 measured levels of main-group defects in bulk crystals, placed in the middle of such stacks' channels, HSE06 gave a value for 43, and was 0.13 eV off on average (7% of the gap). That missed our marks, but beat predicting no change between like cases. Against 24 measured levels of transition metals placed likewise, HSE06 was 0.18 eV off on average (13% of the gap). That passed our check. Against 7 measured valence offsets of heterojunctions, HSE06 was 0.12 eV off on average (23% of their size). That missed our marks, but beat predicting no change between like cases. HSE06's isotropic hyperfine couplings were a median of 22% from 9 measured ones. That missed our marks, but beat predicting no change between like cases."], "members": [{"member": "silicon's: a vacancy of Si, 7.6 Å into the Si₀.₇₅Ge₀.₂₅ from interface 1, the (001) interface of Si₀.₇₅Ge₀.₂₅ under Si (at Si66, which was bonded to three Si and one Ge), from the valence edge of Si₀.₇₅Ge₀.₂₅", "HSE06": -0.13, "HISS": 0.12, "TASK": -0.28, "r²SCAN": -0.21}, {"member": "the alloy's: a vacancy of Si, 7.6 Å into the Si₀.₇₅Ge₀.₂₅ from interface 1, the (001) interface of Si₀.₇₅Ge₀.₂₅ under Si (at Si66, which was bonded to three Si and one Ge), from the valence edge of Si₀.₇₅Ge₀.₂₅", "HSE06": 0.02, "HISS": 0.1, "TASK": -0.13, "r²SCAN": -0.09}], "agreement": {"margin": 0.05, "HISS against HSE06": {"on_each_member's_sign": {"agree": 0, "disagree": 1, "too_close_to_tell": 1}, "on_each_pair's_order": {"agree": 0, "disagree": 0, "too_close_to_tell": 1}, "mean_difference": 0.165, "mean_absolute_difference_as_percent_of_the_mean_size": 220.0, "mean_absolute_difference_in_changes_between_members_as_percent_of_their_mean_size": 113.3}, "TASK against HSE06": {"on_each_member's_sign": {"agree": 1, "disagree": 0, "too_close_to_tell": 1}, "on_each_pair's_order": {"agree": 1, "disagree": 0}, "mean_difference": -0.15, "mean_absolute_difference_as_percent_of_the_mean_size": 200.0, "mean_absolute_difference_in_changes_between_members_as_percent_of_their_mean_size": 0.0}, "r²SCAN against HSE06": {"on_each_member's_sign": {"agree": 1, "disagree": 0, "too_close_to_tell": 1}, "on_each_pair's_order": {"agree": 1, "disagree": 0}, "mean_difference": -0.095, "mean_absolute_difference_as_percent_of_the_mean_size": 126.7, "mean_absolute_difference_in_changes_between_members_as_percent_of_their_mean_size": 20.0}}}, {"quantity": "the level 0/−1, in eV over the valence edge that each member names", "methods_and_checks": ["Plane-wave PAW DFT, with waves that fade out about a cutoff of 510 eV and end at 561, the one k-point (¼, ¼, ¼) and 0.01 eV of Gaussian smearing. The meta-GGA r²SCAN and the screened hybrid HSE06 each relaxed all the atoms, at a fixed lattice. Each cell is a periodic stack of 200 to 350 atoms or so, and a charge's images are corrected for in a model of layered dielectrics. Each charge has the lowest form that a search found near that site with the charge kept at the defect. Where a level lies outside the stack's gap, one of its charges is only metastable, and may lie several eV over a form that gives its carrier to the bands. A layer's band edges are calculated apart, in the same functional on a k-mesh, and lined up by the potential at its inner atoms. They are the bulk material's, and lack a thin layer's confinement, though a monolayer's are those of the lone sheet. A crystal's have r²SCAN's shift from spin–orbit coupling, which nothing else has, and a glass's lie in the tails of its bands. Against 10 measured levels of dangling bonds at Si and SiC under SiO₂, HSE06 was 0.58 eV off on average (28% of the gap). That failed our check, as it did no better between like cases than predicting no change. On Si its +1/0 levels were on average 0.31 eV too low (28%), and its 0/−1 levels 0.13 eV too high (12%). On SiC those of a C adatom over a second-layer C, which may not be the measured centre, were 2.01 eV too high (62%). Against 46 measured levels of main-group defects in bulk crystals, placed in the middle of such stacks' channels, HSE06 gave a value for 43, and was 0.13 eV off on average (7% of the gap). That missed our marks, but beat predicting no change between like cases. Against 24 measured levels of transition metals placed likewise, HSE06 was 0.18 eV off on average (13% of the gap). That passed our check. Against 7 measured valence offsets of heterojunctions, HSE06 was 0.12 eV off on average (23% of their size). That missed our marks, but beat predicting no change between like cases. HSE06's isotropic hyperfine couplings were a median of 22% from 9 measured ones. That missed our marks, but beat predicting no change between like cases."], "members": [{"member": "silicon's: a vacancy of Si, 7.6 Å into the Si₀.₇₅Ge₀.₂₅ from interface 1, the (001) interface of Si₀.₇₅Ge₀.₂₅ under Si (at Si66, which was bonded to three Si and one Ge), from the valence edge of Si₀.₇₅Ge₀.₂₅", "HSE06": 0.57, "HISS": 0.73, "TASK": 0.42, "r²SCAN": 0.34}, {"member": "the alloy's: a vacancy of Si, 7.6 Å into the Si₀.₇₅Ge₀.₂₅ from interface 1, the (001) interface of Si₀.₇₅Ge₀.₂₅ under Si (at Si66, which was bonded to three Si and one Ge), from the valence edge of Si₀.₇₅Ge₀.₂₅", "HSE06": 0.56, "HISS": 0.72, "TASK": 0.41, "r²SCAN": 0.34}], "agreement": {"margin": 0.05, "HISS against HSE06": {"on_each_member's_sign": {"agree": 2, "disagree": 0}, "on_each_pair's_order": {"agree": 0, "disagree": 0, "too_close_to_tell": 1}, "mean_difference": 0.16, "mean_absolute_difference_as_percent_of_the_mean_size": 28.3, "mean_absolute_difference_in_changes_between_members_as_percent_of_their_mean_size": null}, "TASK against HSE06": {"on_each_member's_sign": {"agree": 2, "disagree": 0}, "on_each_pair's_order": {"agree": 0, "disagree": 0, "too_close_to_tell": 1}, "mean_difference": -0.15, "mean_absolute_difference_as_percent_of_the_mean_size": 26.5, "mean_absolute_difference_in_changes_between_members_as_percent_of_their_mean_size": null}, "r²SCAN against HSE06": {"on_each_member's_sign": {"agree": 2, "disagree": 0}, "on_each_pair's_order": {"agree": 0, "disagree": 0, "too_close_to_tell": 1}, "mean_difference": -0.225, "mean_absolute_difference_as_percent_of_the_mean_size": 39.8, "mean_absolute_difference_in_changes_between_members_as_percent_of_their_mean_size": null}}}, {"quantity": "the level −1/−2, in eV over the valence edge that each member names", "methods_and_checks": ["Plane-wave PAW DFT, with waves that fade out about a cutoff of 510 eV and end at 561, the one k-point (¼, ¼, ¼) and 0.01 eV of Gaussian smearing. The meta-GGA r²SCAN and the screened hybrid HSE06 each relaxed all the atoms, at a fixed lattice. Each cell is a periodic stack of 200 to 350 atoms or so, and a charge's images are corrected for in a model of layered dielectrics. Each charge has the lowest form that a search found near that site with the charge kept at the defect. Where a level lies outside the stack's gap, one of its charges is only metastable, and may lie several eV over a form that gives its carrier to the bands. A layer's band edges are calculated apart, in the same functional on a k-mesh, and lined up by the potential at its inner atoms. They are the bulk material's, and lack a thin layer's confinement, though a monolayer's are those of the lone sheet. A crystal's have r²SCAN's shift from spin–orbit coupling, which nothing else has, and a glass's lie in the tails of its bands. Against 10 measured levels of dangling bonds at Si and SiC under SiO₂, HSE06 was 0.58 eV off on average (28% of the gap). That failed our check, as it did no better between like cases than predicting no change. On Si its +1/0 levels were on average 0.31 eV too low (28%), and its 0/−1 levels 0.13 eV too high (12%). On SiC those of a C adatom over a second-layer C, which may not be the measured centre, were 2.01 eV too high (62%). Against 46 measured levels of main-group defects in bulk crystals, placed in the middle of such stacks' channels, HSE06 gave a value for 43, and was 0.13 eV off on average (7% of the gap). That missed our marks, but beat predicting no change between like cases. Against 24 measured levels of transition metals placed likewise, HSE06 was 0.18 eV off on average (13% of the gap). That passed our check. Against 7 measured valence offsets of heterojunctions, HSE06 was 0.12 eV off on average (23% of their size). That missed our marks, but beat predicting no change between like cases. HSE06's isotropic hyperfine couplings were a median of 22% from 9 measured ones. That missed our marks, but beat predicting no change between like cases."], "members": [{"member": "silicon's: a vacancy of Si, 7.6 Å into the Si₀.₇₅Ge₀.₂₅ from interface 1, the (001) interface of Si₀.₇₅Ge₀.₂₅ under Si (at Si66, which was bonded to three Si and one Ge), from the valence edge of Si₀.₇₅Ge₀.₂₅", "HSE06": 0.75, "HISS": 1.05, "TASK": 0.57, "r²SCAN": 0.54}, {"member": "the alloy's: a vacancy of Si, 7.6 Å into the Si₀.₇₅Ge₀.₂₅ from interface 1, the (001) interface of Si₀.₇₅Ge₀.₂₅ under Si (at Si66, which was bonded to three Si and one Ge), from the valence edge of Si₀.₇₅Ge₀.₂₅", "HSE06": 0.8, "HISS": 1.33, "TASK": 0.67, "r²SCAN": 0.63}], "agreement": {"margin": 0.05, "HISS against HSE06": {"on_each_member's_sign": {"agree": 2, "disagree": 0}, "on_each_pair's_order": {"agree": 0, "disagree": 0, "too_close_to_tell": 1}, "mean_difference": 0.415, "mean_absolute_difference_as_percent_of_the_mean_size": 53.5, "mean_absolute_difference_in_changes_between_members_as_percent_of_their_mean_size": 460.0}, "TASK against HSE06": {"on_each_member's_sign": {"agree": 2, "disagree": 0}, "on_each_pair's_order": {"agree": 0, "disagree": 0, "too_close_to_tell": 1}, "mean_difference": -0.155, "mean_absolute_difference_as_percent_of_the_mean_size": 20.0, "mean_absolute_difference_in_changes_between_members_as_percent_of_their_mean_size": 100.0}, "r²SCAN against HSE06": {"on_each_member's_sign": {"agree": 2, "disagree": 0}, "on_each_pair's_order": {"agree": 0, "disagree": 0, "too_close_to_tell": 1}, "mean_difference": -0.19, "mean_absolute_difference_as_percent_of_the_mean_size": 24.5, "mean_absolute_difference_in_changes_between_members_as_percent_of_their_mean_size": 80.0}}}, {"quantity": "the formation energy of charge +2, in eV, with atoms exchanged with their elements and the Fermi level at the valence edge that each member names", "methods_and_checks": ["Plane-wave PAW DFT, with waves that fade out about a cutoff of 510 eV and end at 561, the one k-point (¼, ¼, ¼) and 0.01 eV of Gaussian smearing. The meta-GGA r²SCAN and the screened hybrid HSE06 each relaxed all the atoms, at a fixed lattice. Each cell is a periodic stack of 200 to 350 atoms or so, and a charge's images are corrected for in a model of layered dielectrics. Each charge has the lowest form that a search found near that site with the charge kept at the defect. Where a level lies outside the stack's gap, one of its charges is only metastable, and may lie several eV over a form that gives its carrier to the bands. A layer's band edges are calculated apart, in the same functional on a k-mesh, and lined up by the potential at its inner atoms. They are the bulk material's, and lack a thin layer's confinement, though a monolayer's are those of the lone sheet. A crystal's have r²SCAN's shift from spin–orbit coupling, which nothing else has, and a glass's lie in the tails of its bands. Against 10 measured levels of dangling bonds at Si and SiC under SiO₂, HSE06 was 0.58 eV off on average (28% of the gap). That failed our check, as it did no better between like cases than predicting no change. On Si its +1/0 levels were on average 0.31 eV too low (28%), and its 0/−1 levels 0.13 eV too high (12%). On SiC those of a C adatom over a second-layer C, which may not be the measured centre, were 2.01 eV too high (62%). Against 46 measured levels of main-group defects in bulk crystals, placed in the middle of such stacks' channels, HSE06 gave a value for 43, and was 0.13 eV off on average (7% of the gap). That missed our marks, but beat predicting no change between like cases. Against 24 measured levels of transition metals placed likewise, HSE06 was 0.18 eV off on average (13% of the gap). That passed our check. Against 7 measured valence offsets of heterojunctions, HSE06 was 0.12 eV off on average (23% of their size). That missed our marks, but beat predicting no change between like cases. HSE06's isotropic hyperfine couplings were a median of 22% from 9 measured ones. That missed our marks, but beat predicting no change between like cases."], "members": [{"member": "silicon's: a vacancy of Si, 7.6 Å into the Si₀.₇₅Ge₀.₂₅ from interface 1, the (001) interface of Si₀.₇₅Ge₀.₂₅ under Si (at Si66, which was bonded to three Si and one Ge), from the valence edge of Si₀.₇₅Ge₀.₂₅", "HSE06": 4.06, "HISS": 4.37, "r²SCAN": 4.01}, {"member": "the alloy's: a vacancy of Si, 7.6 Å into the Si₀.₇₅Ge₀.₂₅ from interface 1, the (001) interface of Si₀.₇₅Ge₀.₂₅ under Si (at Si66, which was bonded to three Si and one Ge), from the valence edge of Si₀.₇₅Ge₀.₂₅", "HSE06": 4.06, "HISS": 4.31, "r²SCAN": 4.04}], "agreement": {"margin": 0.05, "all methods": {"on_each_member's_sign": {"agree": 2, "disagree": 0}, "on_each_pair's_order": {"agree": 0, "disagree": 0, "too_close_to_tell": 1}}, "HISS against HSE06": {"on_each_member's_sign": {"agree": 2, "disagree": 0}, "on_each_pair's_order": {"agree": 0, "disagree": 0, "too_close_to_tell": 1}, "mean_difference": 0.28, "mean_absolute_difference_as_percent_of_the_mean_size": 6.9, "mean_absolute_difference_in_changes_between_members_as_percent_of_their_mean_size": null}, "r²SCAN against HSE06": {"on_each_member's_sign": {"agree": 2, "disagree": 0}, "on_each_pair's_order": {"agree": 0, "disagree": 0, "too_close_to_tell": 1}, "mean_difference": -0.035, "mean_absolute_difference_as_percent_of_the_mean_size": 0.9, "mean_absolute_difference_in_changes_between_members_as_percent_of_their_mean_size": null}}}, {"quantity": "the formation energy of charge +1, in eV, with atoms exchanged with their elements and the Fermi level at the valence edge that each member names", "methods_and_checks": ["Plane-wave PAW DFT, with waves that fade out about a cutoff of 510 eV and end at 561, the one k-point (¼, ¼, ¼) and 0.01 eV of Gaussian smearing. The meta-GGA r²SCAN and the screened hybrid HSE06 each relaxed all the atoms, at a fixed lattice. Each cell is a periodic stack of 200 to 350 atoms or so, and a charge's images are corrected for in a model of layered dielectrics. Each charge has the lowest form that a search found near that site with the charge kept at the defect. Where a level lies outside the stack's gap, one of its charges is only metastable, and may lie several eV over a form that gives its carrier to the bands. A layer's band edges are calculated apart, in the same functional on a k-mesh, and lined up by the potential at its inner atoms. They are the bulk material's, and lack a thin layer's confinement, though a monolayer's are those of the lone sheet. A crystal's have r²SCAN's shift from spin–orbit coupling, which nothing else has, and a glass's lie in the tails of its bands. Against 10 measured levels of dangling bonds at Si and SiC under SiO₂, HSE06 was 0.58 eV off on average (28% of the gap). That failed our check, as it did no better between like cases than predicting no change. On Si its +1/0 levels were on average 0.31 eV too low (28%), and its 0/−1 levels 0.13 eV too high (12%). On SiC those of a C adatom over a second-layer C, which may not be the measured centre, were 2.01 eV too high (62%). Against 46 measured levels of main-group defects in bulk crystals, placed in the middle of such stacks' channels, HSE06 gave a value for 43, and was 0.13 eV off on average (7% of the gap). That missed our marks, but beat predicting no change between like cases. Against 24 measured levels of transition metals placed likewise, HSE06 was 0.18 eV off on average (13% of the gap). That passed our check. Against 7 measured valence offsets of heterojunctions, HSE06 was 0.12 eV off on average (23% of their size). That missed our marks, but beat predicting no change between like cases. HSE06's isotropic hyperfine couplings were a median of 22% from 9 measured ones. That missed our marks, but beat predicting no change between like cases."], "members": [{"member": "silicon's: a vacancy of Si, 7.6 Å into the Si₀.₇₅Ge₀.₂₅ from interface 1, the (001) interface of Si₀.₇₅Ge₀.₂₅ under Si (at Si66, which was bonded to three Si and one Ge), from the valence edge of Si₀.₇₅Ge₀.₂₅", "HSE06": 3.86, "HISS": 4.24, "r²SCAN": 3.76}, {"member": "the alloy's: a vacancy of Si, 7.6 Å into the Si₀.₇₅Ge₀.₂₅ from interface 1, the (001) interface of Si₀.₇₅Ge₀.₂₅ under Si (at Si66, which was bonded to three Si and one Ge), from the valence edge of Si₀.₇₅Ge₀.₂₅", "HSE06": 3.94, "HISS": 4.27, "r²SCAN": 3.83}], "agreement": {"margin": 0.05, "all methods": {"on_each_member's_sign": {"agree": 2, "disagree": 0}, "on_each_pair's_order": {"agree": 0, "disagree": 0, "too_close_to_tell": 1}}, "HISS against HSE06": {"on_each_member's_sign": {"agree": 2, "disagree": 0}, "on_each_pair's_order": {"agree": 0, "disagree": 0, "too_close_to_tell": 1}, "mean_difference": 0.355, "mean_absolute_difference_as_percent_of_the_mean_size": 9.1, "mean_absolute_difference_in_changes_between_members_as_percent_of_their_mean_size": 62.5}, "r²SCAN against HSE06": {"on_each_member's_sign": {"agree": 2, "disagree": 0}, "on_each_pair's_order": {"agree": 1, "disagree": 0}, "mean_difference": -0.105, "mean_absolute_difference_as_percent_of_the_mean_size": 2.7, "mean_absolute_difference_in_changes_between_members_as_percent_of_their_mean_size": 12.5}}}, {"quantity": "the formation energy of charge 0, in eV, with atoms exchanged with their elements", "methods_and_checks": ["Plane-wave PAW DFT, with waves that fade out about a cutoff of 510 eV and end at 561, the one k-point (¼, ¼, ¼) and 0.01 eV of Gaussian smearing. The meta-GGA r²SCAN and the screened hybrid HSE06 each relaxed all the atoms, at a fixed lattice. Each cell is a periodic stack of 200 to 350 atoms or so, and a charge's images are corrected for in a model of layered dielectrics. Each charge has the lowest form that a search found near that site with the charge kept at the defect. Where a level lies outside the stack's gap, one of its charges is only metastable, and may lie several eV over a form that gives its carrier to the bands. A layer's band edges are calculated apart, in the same functional on a k-mesh, and lined up by the potential at its inner atoms. They are the bulk material's, and lack a thin layer's confinement, though a monolayer's are those of the lone sheet. A crystal's have r²SCAN's shift from spin–orbit coupling, which nothing else has, and a glass's lie in the tails of its bands. Against 10 measured levels of dangling bonds at Si and SiC under SiO₂, HSE06 was 0.58 eV off on average (28% of the gap). That failed our check, as it did no better between like cases than predicting no change. On Si its +1/0 levels were on average 0.31 eV too low (28%), and its 0/−1 levels 0.13 eV too high (12%). On SiC those of a C adatom over a second-layer C, which may not be the measured centre, were 2.01 eV too high (62%). Against 46 measured levels of main-group defects in bulk crystals, placed in the middle of such stacks' channels, HSE06 gave a value for 43, and was 0.13 eV off on average (7% of the gap). That missed our marks, but beat predicting no change between like cases. Against 24 measured levels of transition metals placed likewise, HSE06 was 0.18 eV off on average (13% of the gap). That passed our check. Against 7 measured valence offsets of heterojunctions, HSE06 was 0.12 eV off on average (23% of their size). That missed our marks, but beat predicting no change between like cases. HSE06's isotropic hyperfine couplings were a median of 22% from 9 measured ones. That missed our marks, but beat predicting no change between like cases."], "members": [{"member": "silicon's: a vacancy of Si, 7.6 Å into the Si₀.₇₅Ge₀.₂₅ from interface 1, the (001) interface of Si₀.₇₅Ge₀.₂₅ under Si (at Si66, which was bonded to three Si and one Ge), from the valence edge of Si₀.₇₅Ge₀.₂₅", "HSE06": 3.73, "HISS": 4.36, "r²SCAN": 3.56}, {"member": "the alloy's: a vacancy of Si, 7.6 Å into the Si₀.₇₅Ge₀.₂₅ from interface 1, the (001) interface of Si₀.₇₅Ge₀.₂₅ under Si (at Si66, which was bonded to three Si and one Ge), from the valence edge of Si₀.₇₅Ge₀.₂₅", "HSE06": 3.96, "HISS": 4.37, "r²SCAN": 3.74}], "agreement": {"margin": 0.05, "all methods": {"on_each_member's_sign": {"agree": 2, "disagree": 0}, "on_each_pair's_order": {"agree": 0, "disagree": 0, "too_close_to_tell": 1}}, "HISS against HSE06": {"on_each_member's_sign": {"agree": 2, "disagree": 0}, "on_each_pair's_order": {"agree": 0, "disagree": 0, "too_close_to_tell": 1}, "mean_difference": 0.52, "mean_absolute_difference_as_percent_of_the_mean_size": 13.5, "mean_absolute_difference_in_changes_between_members_as_percent_of_their_mean_size": 95.7}, "r²SCAN against HSE06": {"on_each_member's_sign": {"agree": 2, "disagree": 0}, "on_each_pair's_order": {"agree": 1, "disagree": 0}, "mean_difference": -0.195, "mean_absolute_difference_as_percent_of_the_mean_size": 5.1, "mean_absolute_difference_in_changes_between_members_as_percent_of_their_mean_size": 21.7}}}, {"quantity": "the formation energy of charge −1, in eV, with atoms exchanged with their elements and the Fermi level at the valence edge that each member names", "methods_and_checks": ["Plane-wave PAW DFT, with waves that fade out about a cutoff of 510 eV and end at 561, the one k-point (¼, ¼, ¼) and 0.01 eV of Gaussian smearing. The meta-GGA r²SCAN and the screened hybrid HSE06 each relaxed all the atoms, at a fixed lattice. Each cell is a periodic stack of 200 to 350 atoms or so, and a charge's images are corrected for in a model of layered dielectrics. Each charge has the lowest form that a search found near that site with the charge kept at the defect. Where a level lies outside the stack's gap, one of its charges is only metastable, and may lie several eV over a form that gives its carrier to the bands. A layer's band edges are calculated apart, in the same functional on a k-mesh, and lined up by the potential at its inner atoms. They are the bulk material's, and lack a thin layer's confinement, though a monolayer's are those of the lone sheet. A crystal's have r²SCAN's shift from spin–orbit coupling, which nothing else has, and a glass's lie in the tails of its bands. Against 10 measured levels of dangling bonds at Si and SiC under SiO₂, HSE06 was 0.58 eV off on average (28% of the gap). That failed our check, as it did no better between like cases than predicting no change. On Si its +1/0 levels were on average 0.31 eV too low (28%), and its 0/−1 levels 0.13 eV too high (12%). On SiC those of a C adatom over a second-layer C, which may not be the measured centre, were 2.01 eV too high (62%). Against 46 measured levels of main-group defects in bulk crystals, placed in the middle of such stacks' channels, HSE06 gave a value for 43, and was 0.13 eV off on average (7% of the gap). That missed our marks, but beat predicting no change between like cases. Against 24 measured levels of transition metals placed likewise, HSE06 was 0.18 eV off on average (13% of the gap). That passed our check. Against 7 measured valence offsets of heterojunctions, HSE06 was 0.12 eV off on average (23% of their size). That missed our marks, but beat predicting no change between like cases. HSE06's isotropic hyperfine couplings were a median of 22% from 9 measured ones. That missed our marks, but beat predicting no change between like cases."], "members": [{"member": "silicon's: a vacancy of Si, 7.6 Å into the Si₀.₇₅Ge₀.₂₅ from interface 1, the (001) interface of Si₀.₇₅Ge₀.₂₅ under Si (at Si66, which was bonded to three Si and one Ge), from the valence edge of Si₀.₇₅Ge₀.₂₅", "HSE06": 4.3, "HISS": 5.1, "r²SCAN": 3.9}, {"member": "the alloy's: a vacancy of Si, 7.6 Å into the Si₀.₇₅Ge₀.₂₅ from interface 1, the (001) interface of Si₀.₇₅Ge₀.₂₅ under Si (at Si66, which was bonded to three Si and one Ge), from the valence edge of Si₀.₇₅Ge₀.₂₅", "HSE06": 4.52, "HISS": 5.09, "r²SCAN": 4.09}], "agreement": {"margin": 0.05, "all methods": {"on_each_member's_sign": {"agree": 2, "disagree": 0}, "on_each_pair's_order": {"agree": 0, "disagree": 0, "too_close_to_tell": 1}}, "HISS against HSE06": {"on_each_member's_sign": {"agree": 2, "disagree": 0}, "on_each_pair's_order": {"agree": 0, "disagree": 0, "too_close_to_tell": 1}, "mean_difference": 0.685, "mean_absolute_difference_as_percent_of_the_mean_size": 15.5, "mean_absolute_difference_in_changes_between_members_as_percent_of_their_mean_size": 104.5}, "r²SCAN against HSE06": {"on_each_member's_sign": {"agree": 2, "disagree": 0}, "on_each_pair's_order": {"agree": 1, "disagree": 0}, "mean_difference": -0.415, "mean_absolute_difference_as_percent_of_the_mean_size": 9.4, "mean_absolute_difference_in_changes_between_members_as_percent_of_their_mean_size": 13.6}}}, {"quantity": "the formation energy of charge −2, in eV, with atoms exchanged with their elements and the Fermi level at the valence edge that each member names", "methods_and_checks": ["Plane-wave PAW DFT, with waves that fade out about a cutoff of 510 eV and end at 561, the one k-point (¼, ¼, ¼) and 0.01 eV of Gaussian smearing. The meta-GGA r²SCAN and the screened hybrid HSE06 each relaxed all the atoms, at a fixed lattice. Each cell is a periodic stack of 200 to 350 atoms or so, and a charge's images are corrected for in a model of layered dielectrics. Each charge has the lowest form that a search found near that site with the charge kept at the defect. Where a level lies outside the stack's gap, one of its charges is only metastable, and may lie several eV over a form that gives its carrier to the bands. A layer's band edges are calculated apart, in the same functional on a k-mesh, and lined up by the potential at its inner atoms. They are the bulk material's, and lack a thin layer's confinement, though a monolayer's are those of the lone sheet. A crystal's have r²SCAN's shift from spin–orbit coupling, which nothing else has, and a glass's lie in the tails of its bands. Against 10 measured levels of dangling bonds at Si and SiC under SiO₂, HSE06 was 0.58 eV off on average (28% of the gap). That failed our check, as it did no better between like cases than predicting no change. On Si its +1/0 levels were on average 0.31 eV too low (28%), and its 0/−1 levels 0.13 eV too high (12%). On SiC those of a C adatom over a second-layer C, which may not be the measured centre, were 2.01 eV too high (62%). Against 46 measured levels of main-group defects in bulk crystals, placed in the middle of such stacks' channels, HSE06 gave a value for 43, and was 0.13 eV off on average (7% of the gap). That missed our marks, but beat predicting no change between like cases. Against 24 measured levels of transition metals placed likewise, HSE06 was 0.18 eV off on average (13% of the gap). That passed our check. Against 7 measured valence offsets of heterojunctions, HSE06 was 0.12 eV off on average (23% of their size). That missed our marks, but beat predicting no change between like cases. HSE06's isotropic hyperfine couplings were a median of 22% from 9 measured ones. That missed our marks, but beat predicting no change between like cases."], "members": [{"member": "silicon's: a vacancy of Si, 7.6 Å into the Si₀.₇₅Ge₀.₂₅ from interface 1, the (001) interface of Si₀.₇₅Ge₀.₂₅ under Si (at Si66, which was bonded to three Si and one Ge), from the valence edge of Si₀.₇₅Ge₀.₂₅", "HSE06": 5.05, "HISS": 6.15, "r²SCAN": 4.44}, {"member": "the alloy's: a vacancy of Si, 7.6 Å into the Si₀.₇₅Ge₀.₂₅ from interface 1, the (001) interface of Si₀.₇₅Ge₀.₂₅ under Si (at Si66, which was bonded to three Si and one Ge), from the valence edge of Si₀.₇₅Ge₀.₂₅", "HSE06": 5.32, "HISS": 6.41, "r²SCAN": 4.72}], "agreement": {"margin": 0.05, "all methods": {"on_each_member's_sign": {"agree": 2, "disagree": 0}, "on_each_pair's_order": {"agree": 1, "disagree": 0}}, "HISS against HSE06": {"on_each_member's_sign": {"agree": 2, "disagree": 0}, "on_each_pair's_order": {"agree": 1, "disagree": 0}, "mean_difference": 1.1, "mean_absolute_difference_as_percent_of_the_mean_size": 21.1, "mean_absolute_difference_in_changes_between_members_as_percent_of_their_mean_size": 3.7}, "r²SCAN against HSE06": {"on_each_member's_sign": {"agree": 2, "disagree": 0}, "on_each_pair's_order": {"agree": 1, "disagree": 0}, "mean_difference": -0.605, "mean_absolute_difference_as_percent_of_the_mean_size": 11.7, "mean_absolute_difference_in_changes_between_members_as_percent_of_their_mean_size": 3.7}}}]}